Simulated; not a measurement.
{"material": "amorphous Si₁₇Te₅₀S₃₃", "nominal_atomic_percent": {"S": 33.0, "Si": 17.0, "Te": 50.0}, "how_its_cells_were_made": "A learned potential (a NEP) cooled 6 melts of about 100 atoms (starting temperature 1200 K) at 0.7 K/ps, under 0.3 GPa, and another, PET-MAD, annealed them. VASP, in r²SCAN+rVV10 without spin, then relaxed each glass's atoms and volume at 0 K. The melts were cooled under a load, which was chosen to bring six trial glasses near their measured densities. So fast a quench leaves more disorder than a real glass has, and the composition may really crystallise or unmix.", "caution": "Some of these results are doubtful; see the notes after them.", "cell": "Number 2 of 6. One cell's values scatter about the glass's.", "atoms_in_the_cell": {"S": 33, "Si": 17, "Te": 50}, "structure": {"method": "A learned potential's quench, last relaxed in r²SCAN+rVV10 by our DFT code.", "cubic_cell_side_angstrom": 14.865, "positions_angstrom": {"S": [[0.35, 14.49, 7.96], [11.54, 0.41, 1.89], [12.78, 0.15, 10.72], [7.36, 1.11, 11.9], [5.34, 13.41, 12.57], [4.23, 1.87, 0.59], [7.66, 12.52, 7.05], [10.51, 2.92, 10.78], [10.53, 0.63, 13.3], [14.32, 0.82, 4.4], [2.71, 14.63, 3.17], [12.05, 12.66, 8.21], [0.4, 11.46, 9.29], [14.19, 12.03, 5.86], [5.78, 13.58, 1.3], [11.06, 13.86, 5.13], [12.01, 12.53, 14.36], [11.0, 10.61, 5.36], [3.62, 1.56, 11.95], [5.81, 1.44, 3.36], [2.24, 13.77, 10.77], [8.42, 13.18, 14.06], [10.08, 11.95, 2.18], [2.66, 13.76, 14.33], [12.62, 1.92, 8.01], [0.63, 2.13, 10.26], [9.54, 0.34, 9.08], [13.58, 12.81, 2.45], [4.69, 10.82, 0.08], [2.31, 2.96, 3.35], [7.84, 1.53, 0.51], [0.07, 1.06, 1.24], [10.47, 12.66, 11.25]], "Si": [[10.39, 13.36, 13.27], [14.18, 12.61, 7.93], [11.7, 13.16, 1.52], [13.54, 0.09, 2.53], [3.44, 14.35, 12.43], [5.97, 0.83, 1.27], [9.99, 12.2, 4.31], [4.6, 12.84, 14.5], [8.7, 1.83, 10.38], [1.11, 1.19, 3.1], [3.78, 1.55, 2.68], [2.45, 0.97, 10.25], [12.1, 12.28, 6.12], [11.36, 1.32, 9.61], [14.09, 0.9, 9.21], [9.87, 10.6, 11.28], [8.44, 0.42, 13.61]], "Te": [[12.18, 6.02, 12.86], [1.92, 7.2, 11.3], [6.69, 6.5, 6.97], [14.78, 7.55, 2.85], [13.9, 4.89, 2.6], [14.84, 8.24, 13.71], [8.5, 4.81, 12.84], [9.09, 7.29, 10.02], [2.4, 4.65, 12.29], [3.76, 8.75, 12.69], [13.34, 9.12, 1.03], [3.3, 7.0, 4.21], [11.26, 4.21, 3.51], [3.26, 6.34, 1.41], [4.0, 11.16, 8.47], [7.08, 2.9, 8.79], [3.97, 9.62, 3.61], [3.95, 12.8, 6.32], [3.31, 1.63, 8.0], [0.22, 4.6, 6.92], [7.51, 12.32, 4.64], [11.73, 5.87, 5.82], [11.5, 9.31, 12.64], [12.1, 6.81, 8.78], [14.09, 5.04, 9.5], [14.06, 9.29, 8.91], [6.14, 4.66, 5.13], [2.83, 4.97, 7.45], [6.54, 8.29, 10.72], [0.77, 4.38, 14.53], [9.83, 4.37, 7.27], [11.08, 6.66, 0.6], [5.7, 4.88, 10.21], [6.78, 10.56, 8.3], [0.56, 8.58, 6.63], [5.84, 5.36, 1.29], [9.39, 4.42, 0.6], [7.49, 8.79, 5.48], [5.72, 4.83, 13.07], [13.26, 3.56, 13.4], [9.95, 9.69, 8.91], [1.64, 10.37, 2.45], [9.22, 8.57, 14.22], [3.07, 7.81, 7.34], [8.84, 7.47, 3.44], [7.0, 7.9, 1.44], [1.96, 10.16, 14.33], [7.49, 10.42, 12.28], [8.66, 3.15, 5.18], [5.42, 14.82, 7.5]]}}, "density": {"method": "The volume that VASP's r²SCAN+rVV10 gave after the learned potential's quench.", "known_error": "It was about 4% under the measured density in 32 chalcogenide glasses and films.", "g_per_cm3": 4.0}, "thermal_conductivity": {"method": "Calculated by the harmonic theory of Allen and Feldman, in r²SCAN+rVV10 without spin, by our plane-wave PAW DFT code. That relaxed the cell's atoms again at its volume, to 0.003 eV/Å, and found its force constants by perturbation theory, at 300 eV and Γ. They were interpolated to 4×4×4 wavevectors. The long-ranged forces of the Born charges are left out in this cell, and the levels there are smeared by 0.05 eV. A mode's diffusivity sums its couplings to the others by the heat flux, and we gave that sum's delta function a Gaussian's standard deviation of 0.46 meV, which is four spacings of the lower half of the modes. The modes have Bose–Einstein statistics, and the structure is frozen at every temperature. Anharmonicity, the long free paths of sound waves, any electrons' heat and a film's interfaces are left out.", "known_error": "It usually reads low, and it failed its check on changes. For about 35 chalcogenide glasses and films at room temperature, it gave a median of about 0.75 of the measured value, and 0.6 to 1.15 for eight in ten. Most bulk selenides read about 0.7, as did Ge₂Sb₂Te₅, the best-measured film, while one laboratory's films and two Te-rich glasses mostly read high. It followed the changes among bulk Ge–Ga–Se glasses, but among like tellurides it did worse than assuming none. Other temperatures are unchecked, and many such glasses soften or crystallise below 600 K.", "at_300_k_w_per_m_k": 0.133, "along_x_y_and_z_at_300_k_w_per_m_k": [0.183, 0.0935, 0.122], "by_temperature_w_per_m_k": {"100 K": 0.112, "150 K": 0.122, "200 K": 0.127, "250 K": 0.131, "300 K": 0.133, "400 K": 0.135, "500 K": 0.137, "600 K": 0.138}, "notes_on_the_results": {"cautions": ["Its response to a field was very uneven, or off by over 10% by the program's estimate, so it was run again without the field."]}}, "notes_on_the_results": {"caution": ["Some or all of this glass's cells have partly unmixed, into domains about as wide as a cell. So the values can depend on the cell's size, and needn't be a uniform glass's. "]}, "run_times": ["r²SCAN+rVV10 relaxation, perturbation theory with a field and Allen–Feldman sums in our DFT code (100 atoms): 990 s on 16 vCPUs (AMD EPYC).", "r²SCAN+rVV10 relaxation, perturbation theory and Allen–Feldman sums in our DFT code (100 atoms): 707 s on 16 vCPUs (AMD EPYC)."]}